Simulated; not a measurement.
{"formula": "La2FeNi3As4", "space_group": "P-4m2", "property": "orbital make-up of the electronic states", "method": {"name": "r²SCAN, with Löwdin's projections of the states", "program": "our DFT code", "known_error": "In our tests on 61 crystals, our DFT code and VASP agreed within 0.05 eV on a centre and 1 point on a share nine times in ten, but another choice of orbitals often changes a share by 10 to 60% of itself, and typically moves a centre by 0.1 eV, or by 0.3 for an early metal's d and 0.7 for a metal's p."}, "notes": ["Our DFT code projects the states on free atoms' orbitals, made orthogonal by Löwdin's method, and our own script averages over energy, so counts and shares are approximate.", "A shell's centre is the mean energy of the middle 80% of its filled states, over all its element's atoms, and its marks are the means around their 10% and 90% points. Its count includes its share of the bonds, so a formally empty shell has one too.", "Energies are from the Fermi level, and states are counted down to −12 eV, or −17 for La 5d, As 4s and As 4p. A shell may have gaps between its marks, so its centre is a mean and needn't be a level. Weight in a distant band can pull a mark far out, and the centre too.", "Densities of states are of both spins, and are converged to about 5%, except beside narrow peaks and in dips. Those at the Fermi level are averaged over about 0.1 eV, so beside a steep edge they take in its tail.", "The rest of the states lies in shells that aren't named, such as most elements' outer s, or in no orbital, as between the atoms. Most metals' empty p shells aren't projected on, so their neighbours' counts and shares take in part of that weight.", "The d shell of La is wide enough to take in part of the neighbours' states, so its weight in the filled states and at the Fermi level can be too high.", "The f shell of La is empty in the free atom, so its count is mixed in from other states, and its weight in the filled states and at the Fermi level depends much on the projection.", "The remaining notes are on the crystal's structure and ground state.", "r²SCAN puts the magnetic metals Cr, Fe and Co too low in energy beside many of their compounds, so one that has been made can seem unstable, most of all where that element is among its competing phases.", "r²SCAN can give a metal moments that are too large, or that the real one lacks, and can choose the wrong order."], "structure": {"cell": {"a": 4.252, "c": 9.567}, "sites": [["La", "2g", 0, 0.5, 0.2543], ["Fe", "1a", 0, 0, 0], ["Ni", "1b", 0.5, 0.5, 0], ["Ni", "2g", 0, 0.5, 0.612], ["As", "1c", 0.5, 0.5, 0.5], ["As", "1d", 0, 0, 0.5], ["As", "2g", 0, 0.5, 0.8692]], "relaxed_in": "r²SCAN", "starting_structure": "a calculated one from the Alexandria database"}, "values": {"filled_shells": {"La 5d": {"electrons_per_atom": 2.3, "centre_eV": null, "lower_mark_eV": null, "upper_mark_eV": -0.6}, "La 4f": {"electrons_per_atom": 0.2, "centre_eV": -2.04, "lower_mark_eV": -5.3, "upper_mark_eV": -0.3}, "Fe 3d": {"electrons_per_atom": 6.7, "centre_eV": -2.74, "lower_mark_eV": -4.5, "upper_mark_eV": -0.6}, "Ni 3d": {"electrons_per_atom": 8.9, "centre_eV": -2.13, "lower_mark_eV": -4.0, "upper_mark_eV": -1.0}, "As 4s": {"electrons_per_atom": 1.6, "centre_eV": -11.76, "lower_mark_eV": -12.9, "upper_mark_eV": -7.2}, "As 4p": {"electrons_per_atom": 3.7, "centre_eV": -4.12, "lower_mark_eV": -6.1, "upper_mark_eV": -1.4}}, "states_at_the_fermi_level_per_eV_per_atom": 0.53, "mean_states_per_eV_per_atom_in_ranges_from_the_fermi_level": {"−1.5 to 0 eV": 0.75, "−0.3 to 0 eV": 0.45, "0 to 0.3 eV": 0.43, "0 to 1.5 eV": 0.44}, "shares_at_the_fermi_level_percent": {"Fe 3d": 30, "Ni 3d": 23, "La 5d": 18, "As 4p": 16, "La 4f": 4, "As 4s": 3, "the rest": 7}, "states_at_the_fermi_level_per_eV_per_atom_of_its_element": {"La 5d": 0.48, "La 4f": 0.11, "Fe 3d": 1.58, "Ni 3d": 0.41, "As 4s": 0.034, "As 4p": 0.22}}, "ground_state": {"method": "r²SCAN", "program": "our DFT code", "energy_above_hull_meV_per_atom": 36, "magnetic_order": "antiferromagnetic"}, "notes_on_the_results": {"notes": ["Part of La 5d lies far down, among the s bands, which pull its lower mark down to −9.7 eV, and can pull its centre too, which comes out at −3.29 eV, so neither is given as a value.", "Within 1.5 eV of the Fermi level the density of states, per eV and atom and averaged over about 0.1 eV, is highest (1.35) at the lower end of that range. Within 1.5 eV of the Fermi level it is lowest (0.27) at +1.10 eV."]}, "run_times": {"this_property": ["Our DFT code, r²SCAN single point with density of states (20 atoms, 6×6×6 k-mesh, 12×12×12 k-mesh for the density of states, spin-polarised): 5.7 min on 16 vCPUs (AMD EPYC)."]}}